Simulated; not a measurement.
{"series": "the O vacancy in a stack of amorphous HfO₂ on amorphous In₂O₃, by its depth at interface 2, amorphous In₂O₃ over amorphous HfO₂", "what_changes": "its depth, and with it the local bonds and strain, and the potential of any built-in field, which in a glass is an accident of this small cell", "about": "These values are gathered from the members' own records, and the series may have further members that aren't given here. A pair of members is compared in the methods that have both. The methods disagree on it if two put it in opposite orders, each by more than any stated margin, and it's otherwise too close to tell if one is within that margin. Signs are counted likewise. A percentage is null where the mean size is within the margin. Agreement between methods doesn't show that they're right.", "quantities": [{"quantity": "the formation energy of charge +2, in eV, with atoms exchanged with their elements and the Fermi level at the valence edge of amorphous In₂O₃", "methods_and_checks": ["Plane-wave PAW DFT, with waves that fade out about a cutoff of 510 eV and end at 561, the one k-point (¼, ¼, ¼) and 0.01 eV of Gaussian smearing. The meta-GGA r²SCAN and the screened hybrid HSE06 each relaxed all the atoms, at a fixed lattice. Each cell is a periodic stack of 200 to 350 atoms or so, and a charge's images are corrected for in a model of layered dielectrics. Each charge has the lowest form that a search found near that site with the charge kept at the defect. Where a level lies outside the stack's gap, one of its charges is only metastable, and may lie several eV over a form that gives its carrier to the bands. A layer's band edges are calculated apart, in the same functional on a k-mesh, and lined up by the potential at its inner atoms. They are the bulk material's, and lack a thin layer's confinement, though a monolayer's are those of the lone sheet. A crystal's have r²SCAN's shift from spin–orbit coupling, which nothing else has, and a glass's lie in the tails of its bands. Against 10 measured levels of dangling bonds at Si and SiC under SiO₂, HSE06 was 0.58 eV off on average (28% of the gap). That failed our check, as it did no better between like cases than predicting no change. On Si its +1/0 levels were on average 0.31 eV too low (28%), and its 0/−1 levels 0.13 eV too high (12%). On SiC those of a C adatom over a second-layer C, which may not be the measured centre, were 2.01 eV too high (62%). Against 46 measured levels of main-group defects in bulk crystals, placed in the middle of such stacks' channels, HSE06 gave a value for 43, and was 0.13 eV off on average (7% of the gap). That missed our marks, but beat predicting no change between like cases. Against 24 measured levels of transition metals placed likewise, HSE06 was 0.18 eV off on average (13% of the gap). That passed our check. Against 9 measured levels in insulators, which are less surely assigned, HSE06 gave a value for 7, and was 0.54 eV off on average (8% of the insulator's calculated gap), mostly too low. That missed our marks, but beat predicting no change between like cases. Against 36 measured valence offsets at insulators, HSE06 was 0.73 eV off on average (36% of their size), mostly too low. That missed our marks, but beat predicting no change between like cases. HSE06's isotropic hyperfine couplings were a median of 22% from 9 measured ones. That missed our marks, but beat predicting no change between like cases. No vacancy was annealed. An ionic glass can close up around an ionised one, so charge +2 may reach lower forms, which would raise its levels. In two bulk cells of amorphous IGZO, anneals gained 0.5 to 0.9 eV, though much of that may have been the glass's own ageing."], "members": [{"member": "5.5 Å into the amorphous HfO₂ from interface 2, amorphous In₂O₃ over amorphous HfO₂ (at O187, which was bonded to four Hf)", "HSE06": -2.16, "HISS": -3.06, "r²SCAN": -0.37}, {"member": "4.2 Å into the amorphous HfO₂ from interface 2, amorphous In₂O₃ over amorphous HfO₂ (at O236, which was bonded to three Hf)", "HISS": -1.31, "r²SCAN": 1.29}, {"member": "3.0 Å into the amorphous HfO₂ from interface 2, amorphous In₂O₃ over amorphous HfO₂ (at O103, which was bonded to three Hf)", "HSE06": -1.79, "HISS": -2.53, "r²SCAN": -0.09}, {"member": "1.7 Å into the amorphous HfO₂ from interface 2, amorphous In₂O₃ over amorphous HfO₂ (at O81, which was bonded to three Hf and one In)", "note": "In r²SCAN charge +2 lies 0.14 eV lower, by its relaxation alone, once the defect has moved to a site nearby, which isn't counted here.", "HSE06": -2.56, "HISS": -3.48, "r²SCAN": -0.7}, {"member": "0.7 Å into the amorphous HfO₂ from interface 2, amorphous In₂O₃ over amorphous HfO₂ (at O192, which was bonded to two Hf and two In)", "note": "In r²SCAN charge +2 lies 0.49 eV lower, by its relaxation alone, once the defect has moved to a site nearby, which isn't counted here. A cell of twice the area moves HSE06's energy of charge +2 by -0.54 eV, so the values aren't converged to better than that. In a cell of twice the area, charge +2 relaxed to other bonds, which is part of its change there.", "HSE06": -1.69, "HISS": -2.43, "r²SCAN": 0.02}, {"member": "0.3 Å into the amorphous In₂O₃ from interface 2, amorphous In₂O₃ over amorphous HfO₂ (at O182, which was bonded to two Hf and two In)", "note": "In HSE06's charge +2 every held start rebonded, so that the defect left the site at which it was made, or spread into the glass. A level to a charge that stayed includes that rearrangement, which needn't be undone when the carrier returns. In HSE06's charge +2 the atoms that have moved or rebonded reach nearly or right across the cell, so that form may need its own periodic images. ", "HSE06": -2.64, "HISS": -3.46, "r²SCAN": -0.78}, {"member": "0.5 Å into the amorphous In₂O₃ from interface 2, amorphous In₂O₃ over amorphous HfO₂ (at O189, which was bonded to two In and one Hf)", "note": "In r²SCAN charge +2 lies 0.36 eV lower, by its relaxation alone, once the defect has moved to a site nearby, which isn't counted here. In HSE06's charge +2 the atoms that have moved or rebonded reach nearly or right across the cell, so that form may need its own periodic images. ", "HSE06": -2.07, "HISS": -2.85, "r²SCAN": -0.34}, {"member": "1.6 Å into the amorphous In₂O₃ from interface 2, amorphous In₂O₃ over amorphous HfO₂ (at O63, which was bonded to four In)", "note": "A cell of twice the area moves HSE06's energy of charge +2 by -0.20 eV, so the values aren't converged to better than that. In a cell of twice the area, charge +2 relaxed to other bonds, which is part of its change there. In a cell of twice the area, charge 0 ended with carriers in the bands, and with the stack rearranged far from the defect, so it may be bound only by the small cell.", "HSE06": -2.39, "HISS": -3.26, "r²SCAN": -0.5}, {"member": "2.6 Å into the amorphous In₂O₃ from interface 2, amorphous In₂O₃ over amorphous HfO₂ (at O53, which was bonded to four In)", "note": "In HSE06's charge +2 the atoms that have moved or rebonded reach nearly or right across the cell, so that form may need its own periodic images. ", "HSE06": -3.44, "HISS": -4.29, "r²SCAN": -1.66}, {"member": "4.2 Å into the amorphous In₂O₃ from interface 2, amorphous In₂O₃ over amorphous HfO₂ (at O213, which was bonded to four In)", "note": "In HSE06's charge +2 every held start rebonded, so that the defect left the site at which it was made, or spread into the glass. A level to a charge that stayed includes that rearrangement, which needn't be undone when the carrier returns. In a cell of twice the area, charge 0 relaxed to other bonds, which is part of its change there. In HSE06's charge +2 the atoms that have moved or rebonded reach nearly or right across the cell, so that form may need its own periodic images. ", "HSE06": -3.76, "HISS": -4.78, "r²SCAN": -1.82}, {"member": "5.3 Å into the amorphous In₂O₃ from interface 2, amorphous In₂O₃ over amorphous HfO₂ (at O58, which was bonded to four In)", "note": "In HSE06's charge +2 every held start rebonded, so that the defect left the site at which it was made, or spread into the glass. In a cell of twice the area, charge +2 relaxed to other bonds, which is part of its change there.", "HSE06": -3.16, "HISS": -3.97}, {"member": "6.5 Å into the amorphous In₂O₃ from interface 2, amorphous In₂O₃ over amorphous HfO₂ (at O194, which was bonded to four In)", "note": "In charge +1 and 0 the atoms ended in different forms in HSE06 and r²SCAN, so part of their difference is one of structure. In a cell of twice the area, charge +1 relaxed to other bonds, which is part of its change there. In HSE06's charge +2 and 0 the atoms that have moved or rebonded reach nearly or right across the cell, so that form may need its own periodic images. ", "HSE06": -1.44, "HISS": -2.26, "r²SCAN": 0.45}]}, {"quantity": "the level +2/0, in eV over the valence edge of amorphous In₂O₃", "methods_and_checks": ["Plane-wave PAW DFT, with waves that fade out about a cutoff of 510 eV and end at 561, the one k-point (¼, ¼, ¼) and 0.01 eV of Gaussian smearing. The meta-GGA r²SCAN and the screened hybrid HSE06 each relaxed all the atoms, at a fixed lattice. Each cell is a periodic stack of 200 to 350 atoms or so, and a charge's images are corrected for in a model of layered dielectrics. Each charge has the lowest form that a search found near that site with the charge kept at the defect. Where a level lies outside the stack's gap, one of its charges is only metastable, and may lie several eV over a form that gives its carrier to the bands. A layer's band edges are calculated apart, in the same functional on a k-mesh, and lined up by the potential at its inner atoms. They are the bulk material's, and lack a thin layer's confinement, though a monolayer's are those of the lone sheet. A crystal's have r²SCAN's shift from spin–orbit coupling, which nothing else has, and a glass's lie in the tails of its bands. Against 10 measured levels of dangling bonds at Si and SiC under SiO₂, HSE06 was 0.58 eV off on average (28% of the gap). That failed our check, as it did no better between like cases than predicting no change. On Si its +1/0 levels were on average 0.31 eV too low (28%), and its 0/−1 levels 0.13 eV too high (12%). On SiC those of a C adatom over a second-layer C, which may not be the measured centre, were 2.01 eV too high (62%). Against 46 measured levels of main-group defects in bulk crystals, placed in the middle of such stacks' channels, HSE06 gave a value for 43, and was 0.13 eV off on average (7% of the gap). That missed our marks, but beat predicting no change between like cases. Against 24 measured levels of transition metals placed likewise, HSE06 was 0.18 eV off on average (13% of the gap). That passed our check. Against 9 measured levels in insulators, which are less surely assigned, HSE06 gave a value for 7, and was 0.54 eV off on average (8% of the insulator's calculated gap), mostly too low. That missed our marks, but beat predicting no change between like cases. Against 36 measured valence offsets at insulators, HSE06 was 0.73 eV off on average (36% of their size), mostly too low. That missed our marks, but beat predicting no change between like cases. HSE06's isotropic hyperfine couplings were a median of 22% from 9 measured ones. That missed our marks, but beat predicting no change between like cases. No vacancy was annealed. An ionic glass can close up around an ionised one, so charge +2 may reach lower forms, which would raise its levels. In two bulk cells of amorphous IGZO, anneals gained 0.5 to 0.9 eV, though much of that may have been the glass's own ageing."], "members": [{"member": "0.7 Å into the amorphous HfO₂ from interface 2, amorphous In₂O₃ over amorphous HfO₂ (at O192, which was bonded to two Hf and two In)", "note": "In r²SCAN charge +2 lies 0.49 eV lower, by its relaxation alone, once the defect has moved to a site nearby, which isn't counted here. A cell of twice the area moves HSE06's energy of charge +2 by -0.54 eV, so the values aren't converged to better than that. In a cell of twice the area, charge +2 relaxed to other bonds, which is part of its change there.", "HSE06": 3.37, "HISS": 3.99, "TASK": 3.09}, {"member": "0.3 Å into the amorphous In₂O₃ from interface 2, amorphous In₂O₃ over amorphous HfO₂ (at O182, which was bonded to two Hf and two In)", "note": "In HSE06's charge +2 every held start rebonded, so that the defect left the site at which it was made, or spread into the glass. A level to a charge that stayed includes that rearrangement, which needn't be undone when the carrier returns. In HSE06's charge +2 the atoms that have moved or rebonded reach nearly or right across the cell, so that form may need its own periodic images. ", "HSE06": 3.45, "HISS": 4.09, "TASK": 3.16, "r²SCAN": 2.66}, {"member": "0.5 Å into the amorphous In₂O₃ from interface 2, amorphous In₂O₃ over amorphous HfO₂ (at O189, which was bonded to two In and one Hf)", "note": "In r²SCAN charge +2 lies 0.36 eV lower, by its relaxation alone, once the defect has moved to a site nearby, which isn't counted here. In HSE06's charge +2 the atoms that have moved or rebonded reach nearly or right across the cell, so that form may need its own periodic images. ", "HSE06": 2.82, "HISS": 3.43, "TASK": 2.4, "r²SCAN": 2.08}, {"member": "1.6 Å into the amorphous In₂O₃ from interface 2, amorphous In₂O₃ over amorphous HfO₂ (at O63, which was bonded to four In)", "note": "A cell of twice the area moves HSE06's energy of charge +2 by -0.20 eV, so the values aren't converged to better than that. In a cell of twice the area, charge +2 relaxed to other bonds, which is part of its change there. In a cell of twice the area, charge 0 ended with carriers in the bands, and with the stack rearranged far from the defect, so it may be bound only by the small cell.", "HSE06": 3.09, "HISS": 3.82, "TASK": 2.75}, {"member": "4.2 Å into the amorphous In₂O₃ from interface 2, amorphous In₂O₃ over amorphous HfO₂ (at O213, which was bonded to four In)", "note": "In HSE06's charge +2 every held start rebonded, so that the defect left the site at which it was made, or spread into the glass. A level to a charge that stayed includes that rearrangement, which needn't be undone when the carrier returns. In a cell of twice the area, charge 0 relaxed to other bonds, which is part of its change there. In HSE06's charge +2 the atoms that have moved or rebonded reach nearly or right across the cell, so that form may need its own periodic images. ", "HSE06": 3.5, "HISS": 4.16, "TASK": 3.0, "r²SCAN": 2.73}, {"member": "6.5 Å into the amorphous In₂O₃ from interface 2, amorphous In₂O₃ over amorphous HfO₂ (at O194, which was bonded to four In)", "note": "In charge +1 and 0 the atoms ended in different forms in HSE06 and r²SCAN, so part of their difference is one of structure. In a cell of twice the area, charge +1 relaxed to other bonds, which is part of its change there. In HSE06's charge +2 and 0 the atoms that have moved or rebonded reach nearly or right across the cell, so that form may need its own periodic images. ", "HSE06": 2.43, "HISS": 3.02, "TASK": 1.79, "r²SCAN": 1.64}], "agreement": {"margin": 0.05, "HISS against HSE06": {"on_each_member's_sign": {"agree": 6, "disagree": 0}, "on_each_pair's_order": {"agree": 14, "disagree": 0, "too_close_to_tell": 1}, "mean_difference": 0.642, "mean_absolute_difference_as_percent_of_the_mean_size": 20.6, "mean_absolute_difference_in_changes_between_members_as_percent_of_their_mean_size": 11.6}, "TASK against HSE06": {"on_each_member's_sign": {"agree": 6, "disagree": 0}, "on_each_pair's_order": {"agree": 13, "disagree": 1, "too_close_to_tell": 1}, "mean_difference": -0.412, "mean_absolute_difference_as_percent_of_the_mean_size": 13.2, "mean_absolute_difference_in_changes_between_members_as_percent_of_their_mean_size": 33.4}, "r²SCAN against HSE06": {"on_each_member's_sign": {"agree": 4, "disagree": 0}, "on_each_pair's_order": {"agree": 5, "disagree": 0, "too_close_to_tell": 1}, "mean_difference": -0.772, "mean_absolute_difference_as_percent_of_the_mean_size": 25.3, "mean_absolute_difference_in_changes_between_members_as_percent_of_their_mean_size": 4.4}}}, {"quantity": "the formation energy of charge 0, in eV, with atoms exchanged with their elements", "methods_and_checks": ["Plane-wave PAW DFT, with waves that fade out about a cutoff of 510 eV and end at 561, the one k-point (¼, ¼, ¼) and 0.01 eV of Gaussian smearing. The meta-GGA r²SCAN and the screened hybrid HSE06 each relaxed all the atoms, at a fixed lattice. Each cell is a periodic stack of 200 to 350 atoms or so, and a charge's images are corrected for in a model of layered dielectrics. Each charge has the lowest form that a search found near that site with the charge kept at the defect. Where a level lies outside the stack's gap, one of its charges is only metastable, and may lie several eV over a form that gives its carrier to the bands. A layer's band edges are calculated apart, in the same functional on a k-mesh, and lined up by the potential at its inner atoms. They are the bulk material's, and lack a thin layer's confinement, though a monolayer's are those of the lone sheet. A crystal's have r²SCAN's shift from spin–orbit coupling, which nothing else has, and a glass's lie in the tails of its bands. Against 10 measured levels of dangling bonds at Si and SiC under SiO₂, HSE06 was 0.58 eV off on average (28% of the gap). That failed our check, as it did no better between like cases than predicting no change. On Si its +1/0 levels were on average 0.31 eV too low (28%), and its 0/−1 levels 0.13 eV too high (12%). On SiC those of a C adatom over a second-layer C, which may not be the measured centre, were 2.01 eV too high (62%). Against 46 measured levels of main-group defects in bulk crystals, placed in the middle of such stacks' channels, HSE06 gave a value for 43, and was 0.13 eV off on average (7% of the gap). That missed our marks, but beat predicting no change between like cases. Against 24 measured levels of transition metals placed likewise, HSE06 was 0.18 eV off on average (13% of the gap). That passed our check. Against 9 measured levels in insulators, which are less surely assigned, HSE06 gave a value for 7, and was 0.54 eV off on average (8% of the insulator's calculated gap), mostly too low. That missed our marks, but beat predicting no change between like cases. Against 36 measured valence offsets at insulators, HSE06 was 0.73 eV off on average (36% of their size), mostly too low. That missed our marks, but beat predicting no change between like cases. HSE06's isotropic hyperfine couplings were a median of 22% from 9 measured ones. That missed our marks, but beat predicting no change between like cases. No vacancy was annealed. An ionic glass can close up around an ionised one, so charge +2 may reach lower forms, which would raise its levels. In two bulk cells of amorphous IGZO, anneals gained 0.5 to 0.9 eV, though much of that may have been the glass's own ageing."], "members": [{"member": "0.7 Å into the amorphous HfO₂ from interface 2, amorphous In₂O₃ over amorphous HfO₂ (at O192, which was bonded to two Hf and two In)", "note": "In r²SCAN charge +2 lies 0.49 eV lower, by its relaxation alone, once the defect has moved to a site nearby, which isn't counted here. A cell of twice the area moves HSE06's energy of charge +2 by -0.54 eV, so the values aren't converged to better than that. In a cell of twice the area, charge +2 relaxed to other bonds, which is part of its change there.", "HSE06": 5.06, "HISS": 5.55}, {"member": "0.3 Å into the amorphous In₂O₃ from interface 2, amorphous In₂O₃ over amorphous HfO₂ (at O182, which was bonded to two Hf and two In)", "note": "In HSE06's charge +2 every held start rebonded, so that the defect left the site at which it was made, or spread into the glass. A level to a charge that stayed includes that rearrangement, which needn't be undone when the carrier returns. In HSE06's charge +2 the atoms that have moved or rebonded reach nearly or right across the cell, so that form may need its own periodic images. ", "HSE06": 4.25, "HISS": 4.71, "r²SCAN": 4.54}, {"member": "0.5 Å into the amorphous In₂O₃ from interface 2, amorphous In₂O₃ over amorphous HfO₂ (at O189, which was bonded to two In and one Hf)", "note": "In r²SCAN charge +2 lies 0.36 eV lower, by its relaxation alone, once the defect has moved to a site nearby, which isn't counted here. In HSE06's charge +2 the atoms that have moved or rebonded reach nearly or right across the cell, so that form may need its own periodic images. ", "HSE06": 3.58, "HISS": 4.0, "r²SCAN": 3.83}, {"member": "1.6 Å into the amorphous In₂O₃ from interface 2, amorphous In₂O₃ over amorphous HfO₂ (at O63, which was bonded to four In)", "note": "A cell of twice the area moves HSE06's energy of charge +2 by -0.20 eV, so the values aren't converged to better than that. In a cell of twice the area, charge +2 relaxed to other bonds, which is part of its change there. In a cell of twice the area, charge 0 ended with carriers in the bands, and with the stack rearranged far from the defect, so it may be bound only by the small cell.", "HSE06": 3.78, "HISS": 4.38}, {"member": "4.2 Å into the amorphous In₂O₃ from interface 2, amorphous In₂O₃ over amorphous HfO₂ (at O213, which was bonded to four In)", "note": "In HSE06's charge +2 every held start rebonded, so that the defect left the site at which it was made, or spread into the glass. A level to a charge that stayed includes that rearrangement, which needn't be undone when the carrier returns. In a cell of twice the area, charge 0 relaxed to other bonds, which is part of its change there. In HSE06's charge +2 the atoms that have moved or rebonded reach nearly or right across the cell, so that form may need its own periodic images. ", "HSE06": 3.24, "HISS": 3.54, "r²SCAN": 3.64}, {"member": "6.5 Å into the amorphous In₂O₃ from interface 2, amorphous In₂O₃ over amorphous HfO₂ (at O194, which was bonded to four In)", "note": "In charge +1 and 0 the atoms ended in different forms in HSE06 and r²SCAN, so part of their difference is one of structure. In a cell of twice the area, charge +1 relaxed to other bonds, which is part of its change there. In HSE06's charge +2 and 0 the atoms that have moved or rebonded reach nearly or right across the cell, so that form may need its own periodic images. ", "HSE06": 3.43, "HISS": 3.78, "r²SCAN": 3.73}], "agreement": {"margin": 0.05, "all methods": {"on_each_member's_sign": {"agree": 6, "disagree": 0}, "on_each_pair's_order": {"agree": 15, "disagree": 0}}, "HISS against HSE06": {"on_each_member's_sign": {"agree": 6, "disagree": 0}, "on_each_pair's_order": {"agree": 15, "disagree": 0}, "mean_difference": 0.437, "mean_absolute_difference_as_percent_of_the_mean_size": 11.2, "mean_absolute_difference_in_changes_between_members_as_percent_of_their_mean_size": 16.7}, "r²SCAN against HSE06": {"on_each_member's_sign": {"agree": 4, "disagree": 0}, "on_each_pair's_order": {"agree": 6, "disagree": 0}, "mean_difference": 0.31, "mean_absolute_difference_as_percent_of_the_mean_size": 8.6, "mean_absolute_difference_in_changes_between_members_as_percent_of_their_mean_size": 14.5}}}, {"quantity": "the level +2/+1, in eV over the valence edge of amorphous In₂O₃", "methods_and_checks": ["Plane-wave PAW DFT, with waves that fade out about a cutoff of 510 eV and end at 561, the one k-point (¼, ¼, ¼) and 0.01 eV of Gaussian smearing. The meta-GGA r²SCAN and the screened hybrid HSE06 each relaxed all the atoms, at a fixed lattice. Each cell is a periodic stack of 200 to 350 atoms or so, and a charge's images are corrected for in a model of layered dielectrics. Each charge has the lowest form that a search found near that site with the charge kept at the defect. Where a level lies outside the stack's gap, one of its charges is only metastable, and may lie several eV over a form that gives its carrier to the bands. A layer's band edges are calculated apart, in the same functional on a k-mesh, and lined up by the potential at its inner atoms. They are the bulk material's, and lack a thin layer's confinement, though a monolayer's are those of the lone sheet. A crystal's have r²SCAN's shift from spin–orbit coupling, which nothing else has, and a glass's lie in the tails of its bands. Against 10 measured levels of dangling bonds at Si and SiC under SiO₂, HSE06 was 0.58 eV off on average (28% of the gap). That failed our check, as it did no better between like cases than predicting no change. On Si its +1/0 levels were on average 0.31 eV too low (28%), and its 0/−1 levels 0.13 eV too high (12%). On SiC those of a C adatom over a second-layer C, which may not be the measured centre, were 2.01 eV too high (62%). Against 46 measured levels of main-group defects in bulk crystals, placed in the middle of such stacks' channels, HSE06 gave a value for 43, and was 0.13 eV off on average (7% of the gap). That missed our marks, but beat predicting no change between like cases. Against 24 measured levels of transition metals placed likewise, HSE06 was 0.18 eV off on average (13% of the gap). That passed our check. Against 9 measured levels in insulators, which are less surely assigned, HSE06 gave a value for 7, and was 0.54 eV off on average (8% of the insulator's calculated gap), mostly too low. That missed our marks, but beat predicting no change between like cases. Against 36 measured valence offsets at insulators, HSE06 was 0.73 eV off on average (36% of their size), mostly too low. That missed our marks, but beat predicting no change between like cases. HSE06's isotropic hyperfine couplings were a median of 22% from 9 measured ones. That missed our marks, but beat predicting no change between like cases. No vacancy was annealed. An ionic glass can close up around an ionised one, so charge +2 may reach lower forms, which would raise its levels. In two bulk cells of amorphous IGZO, anneals gained 0.5 to 0.9 eV, though much of that may have been the glass's own ageing."], "members": [{"member": "0.5 Å into the amorphous In₂O₃ from interface 2, amorphous In₂O₃ over amorphous HfO₂ (at O189, which was bonded to two In and one Hf)", "note": "In HSE06 these two charges are never the lowest together. In r²SCAN charge +2 lies 0.36 eV lower, by its relaxation alone, once the defect has moved to a site nearby, which isn't counted here. In HSE06's charge +2 the atoms that have moved or rebonded reach nearly or right across the cell, so that form may need its own periodic images. ", "HSE06": 3.25, "HISS": 3.84, "TASK": 2.84, "r²SCAN": 2.5}, {"member": "6.5 Å into the amorphous In₂O₃ from interface 2, amorphous In₂O₃ over amorphous HfO₂ (at O194, which was bonded to four In)", "note": "In HSE06 these two charges are never the lowest together. In charge +1 and 0 the atoms ended in different forms in HSE06 and r²SCAN, so part of their difference is one of structure. In a cell of twice the area, charge +1 relaxed to other bonds, which is part of its change there. In HSE06's charge +2 and 0 the atoms that have moved or rebonded reach nearly or right across the cell, so that form may need its own periodic images. ", "HSE06": 2.86, "HISS": 3.39, "TASK": 2.55, "r²SCAN": 2.06}], "agreement": {"margin": 0.05, "HISS against HSE06": {"on_each_member's_sign": {"agree": 2, "disagree": 0}, "on_each_pair's_order": {"agree": 1, "disagree": 0}, "mean_difference": 0.56, "mean_absolute_difference_as_percent_of_the_mean_size": 18.3, "mean_absolute_difference_in_changes_between_members_as_percent_of_their_mean_size": 15.4}, "TASK against HSE06": {"on_each_member's_sign": {"agree": 2, "disagree": 0}, "on_each_pair's_order": {"agree": 1, "disagree": 0}, "mean_difference": -0.36, "mean_absolute_difference_as_percent_of_the_mean_size": 11.8, "mean_absolute_difference_in_changes_between_members_as_percent_of_their_mean_size": 25.6}, "r²SCAN against HSE06": {"on_each_member's_sign": {"agree": 2, "disagree": 0}, "on_each_pair's_order": {"agree": 1, "disagree": 0}, "mean_difference": -0.775, "mean_absolute_difference_as_percent_of_the_mean_size": 25.4, "mean_absolute_difference_in_changes_between_members_as_percent_of_their_mean_size": 12.8}}}, {"quantity": "the level +1/0, in eV over the valence edge of amorphous In₂O₃", "methods_and_checks": ["Plane-wave PAW DFT, with waves that fade out about a cutoff of 510 eV and end at 561, the one k-point (¼, ¼, ¼) and 0.01 eV of Gaussian smearing. The meta-GGA r²SCAN and the screened hybrid HSE06 each relaxed all the atoms, at a fixed lattice. Each cell is a periodic stack of 200 to 350 atoms or so, and a charge's images are corrected for in a model of layered dielectrics. Each charge has the lowest form that a search found near that site with the charge kept at the defect. Where a level lies outside the stack's gap, one of its charges is only metastable, and may lie several eV over a form that gives its carrier to the bands. A layer's band edges are calculated apart, in the same functional on a k-mesh, and lined up by the potential at its inner atoms. They are the bulk material's, and lack a thin layer's confinement, though a monolayer's are those of the lone sheet. A crystal's have r²SCAN's shift from spin–orbit coupling, which nothing else has, and a glass's lie in the tails of its bands. Against 10 measured levels of dangling bonds at Si and SiC under SiO₂, HSE06 was 0.58 eV off on average (28% of the gap). That failed our check, as it did no better between like cases than predicting no change. On Si its +1/0 levels were on average 0.31 eV too low (28%), and its 0/−1 levels 0.13 eV too high (12%). On SiC those of a C adatom over a second-layer C, which may not be the measured centre, were 2.01 eV too high (62%). Against 46 measured levels of main-group defects in bulk crystals, placed in the middle of such stacks' channels, HSE06 gave a value for 43, and was 0.13 eV off on average (7% of the gap). That missed our marks, but beat predicting no change between like cases. Against 24 measured levels of transition metals placed likewise, HSE06 was 0.18 eV off on average (13% of the gap). That passed our check. Against 9 measured levels in insulators, which are less surely assigned, HSE06 gave a value for 7, and was 0.54 eV off on average (8% of the insulator's calculated gap), mostly too low. That missed our marks, but beat predicting no change between like cases. Against 36 measured valence offsets at insulators, HSE06 was 0.73 eV off on average (36% of their size), mostly too low. That missed our marks, but beat predicting no change between like cases. HSE06's isotropic hyperfine couplings were a median of 22% from 9 measured ones. That missed our marks, but beat predicting no change between like cases. No vacancy was annealed. An ionic glass can close up around an ionised one, so charge +2 may reach lower forms, which would raise its levels. In two bulk cells of amorphous IGZO, anneals gained 0.5 to 0.9 eV, though much of that may have been the glass's own ageing."], "members": [{"member": "0.5 Å into the amorphous In₂O₃ from interface 2, amorphous In₂O₃ over amorphous HfO₂ (at O189, which was bonded to two In and one Hf)", "note": "In HSE06 these two charges are never the lowest together. In r²SCAN charge +2 lies 0.36 eV lower, by its relaxation alone, once the defect has moved to a site nearby, which isn't counted here. In HSE06's charge +2 the atoms that have moved or rebonded reach nearly or right across the cell, so that form may need its own periodic images. ", "HSE06": 2.4, "HISS": 3.01, "TASK": 1.96, "r²SCAN": 1.67}, {"member": "6.5 Å into the amorphous In₂O₃ from interface 2, amorphous In₂O₃ over amorphous HfO₂ (at O194, which was bonded to four In)", "note": "In HSE06 these two charges are never the lowest together. In charge +1 and 0 the atoms ended in different forms in HSE06 and r²SCAN, so part of their difference is one of structure. In a cell of twice the area, charge +1 relaxed to other bonds, which is part of its change there. In HSE06's charge +2 and 0 the atoms that have moved or rebonded reach nearly or right across the cell, so that form may need its own periodic images. ", "HSE06": 2.01, "HISS": 2.65, "TASK": 1.03, "r²SCAN": 1.22}], "agreement": {"margin": 0.05, "HISS against HSE06": {"on_each_member's_sign": {"agree": 2, "disagree": 0}, "on_each_pair's_order": {"agree": 1, "disagree": 0}, "mean_difference": 0.625, "mean_absolute_difference_as_percent_of_the_mean_size": 28.3, "mean_absolute_difference_in_changes_between_members_as_percent_of_their_mean_size": 7.7}, "TASK against HSE06": {"on_each_member's_sign": {"agree": 2, "disagree": 0}, "on_each_pair's_order": {"agree": 1, "disagree": 0}, "mean_difference": -0.71, "mean_absolute_difference_as_percent_of_the_mean_size": 32.2, "mean_absolute_difference_in_changes_between_members_as_percent_of_their_mean_size": 138.5}, "r²SCAN against HSE06": {"on_each_member's_sign": {"agree": 2, "disagree": 0}, "on_each_pair's_order": {"agree": 1, "disagree": 0}, "mean_difference": -0.76, "mean_absolute_difference_as_percent_of_the_mean_size": 34.5, "mean_absolute_difference_in_changes_between_members_as_percent_of_their_mean_size": 15.4}}}, {"quantity": "the formation energy of charge +1, in eV, with atoms exchanged with their elements and the Fermi level at the valence edge of amorphous In₂O₃", "methods_and_checks": ["Plane-wave PAW DFT, with waves that fade out about a cutoff of 510 eV and end at 561, the one k-point (¼, ¼, ¼) and 0.01 eV of Gaussian smearing. The meta-GGA r²SCAN and the screened hybrid HSE06 each relaxed all the atoms, at a fixed lattice. Each cell is a periodic stack of 200 to 350 atoms or so, and a charge's images are corrected for in a model of layered dielectrics. Each charge has the lowest form that a search found near that site with the charge kept at the defect. Where a level lies outside the stack's gap, one of its charges is only metastable, and may lie several eV over a form that gives its carrier to the bands. A layer's band edges are calculated apart, in the same functional on a k-mesh, and lined up by the potential at its inner atoms. They are the bulk material's, and lack a thin layer's confinement, though a monolayer's are those of the lone sheet. A crystal's have r²SCAN's shift from spin–orbit coupling, which nothing else has, and a glass's lie in the tails of its bands. Against 10 measured levels of dangling bonds at Si and SiC under SiO₂, HSE06 was 0.58 eV off on average (28% of the gap). That failed our check, as it did no better between like cases than predicting no change. On Si its +1/0 levels were on average 0.31 eV too low (28%), and its 0/−1 levels 0.13 eV too high (12%). On SiC those of a C adatom over a second-layer C, which may not be the measured centre, were 2.01 eV too high (62%). Against 46 measured levels of main-group defects in bulk crystals, placed in the middle of such stacks' channels, HSE06 gave a value for 43, and was 0.13 eV off on average (7% of the gap). That missed our marks, but beat predicting no change between like cases. Against 24 measured levels of transition metals placed likewise, HSE06 was 0.18 eV off on average (13% of the gap). That passed our check. Against 9 measured levels in insulators, which are less surely assigned, HSE06 gave a value for 7, and was 0.54 eV off on average (8% of the insulator's calculated gap), mostly too low. That missed our marks, but beat predicting no change between like cases. Against 36 measured valence offsets at insulators, HSE06 was 0.73 eV off on average (36% of their size), mostly too low. That missed our marks, but beat predicting no change between like cases. HSE06's isotropic hyperfine couplings were a median of 22% from 9 measured ones. That missed our marks, but beat predicting no change between like cases. No vacancy was annealed. An ionic glass can close up around an ionised one, so charge +2 may reach lower forms, which would raise its levels. In two bulk cells of amorphous IGZO, anneals gained 0.5 to 0.9 eV, though much of that may have been the glass's own ageing."], "members": [{"member": "0.5 Å into the amorphous In₂O₃ from interface 2, amorphous In₂O₃ over amorphous HfO₂ (at O189, which was bonded to two In and one Hf)", "note": "In r²SCAN charge +2 lies 0.36 eV lower, by its relaxation alone, once the defect has moved to a site nearby, which isn't counted here. In HSE06's charge +2 the atoms that have moved or rebonded reach nearly or right across the cell, so that form may need its own periodic images. ", "HSE06": 1.18, "HISS": 0.99, "r²SCAN": 2.16}, {"member": "6.5 Å into the amorphous In₂O₃ from interface 2, amorphous In₂O₃ over amorphous HfO₂ (at O194, which was bonded to four In)", "note": "In charge +1 and 0 the atoms ended in different forms in HSE06 and r²SCAN, so part of their difference is one of structure. In a cell of twice the area, charge +1 relaxed to other bonds, which is part of its change there. In HSE06's charge +2 and 0 the atoms that have moved or rebonded reach nearly or right across the cell, so that form may need its own periodic images. ", "HSE06": 1.43, "HISS": 1.13, "r²SCAN": 2.5}], "agreement": {"margin": 0.05, "all methods": {"on_each_member's_sign": {"agree": 2, "disagree": 0}, "on_each_pair's_order": {"agree": 1, "disagree": 0}}, "HISS against HSE06": {"on_each_member's_sign": {"agree": 2, "disagree": 0}, "on_each_pair's_order": {"agree": 1, "disagree": 0}, "mean_difference": -0.245, "mean_absolute_difference_as_percent_of_the_mean_size": 18.8, "mean_absolute_difference_in_changes_between_members_as_percent_of_their_mean_size": 44.0}, "r²SCAN against HSE06": {"on_each_member's_sign": {"agree": 2, "disagree": 0}, "on_each_pair's_order": {"agree": 1, "disagree": 0}, "mean_difference": 1.03, "mean_absolute_difference_as_percent_of_the_mean_size": 78.5, "mean_absolute_difference_in_changes_between_members_as_percent_of_their_mean_size": 36.0}}}]}